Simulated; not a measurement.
{"formula": "LiAlI4", "space_group": "I-4", "property": "relaxed structure and formation energy", "method": {"name": "r²SCAN+rVV10", "program": "our DFT code"}, "notes": ["A learned potential took the relaxation's first steps, and DFT finished it. No distortion of lower symmetry was looked for, except any that an order of spins or orbitals brings, so the crystal may be unstable against one.", "The values with spin–orbit coupling rest on a further run, with no atom moved. All the others leave it out. In our tests on six compounds, our DFT code and VASP differed by 0.01 eV per atom on average in the coupling's effect on the formation energy.", "The hull is built from a list of measured and predicted phases of these elements, in the same method. Most of those were relaxed by a learned potential and then loosely by DFT, which in a few left the potential's cell as it was.", "The formation energy is relative to bcc Li, fcc Al and solid I₂.", "The gap of a halide in r²SCAN+rVV10 is typically 25 to 35% too narrow, by our tests.", "With spin–orbit coupling a gap in r²SCAN+rVV10 is usually too narrow, so it needn't be nearer the real one than the gap without."], "structure": {"cell": {"a": 6.295, "c": 11.6}, "sites": [["Li", "2a", 0, 0, 0], ["Al", "2c", 0, 0.5, 0.25], ["I", "8g", 0.226, 0.2514, 0.3734]], "relaxed_in": "r²SCAN+rVV10", "before_relaxation": {"source": "a calculated one, made by putting other elements into a structure from the Materials Project or the Crystallography Open Database and relaxing it with the learned potential PET-OMat", "space_group": "I-4", "cell": {"a": 6.687, "c": 11.864}, "sites": [["Li", "2a", 0, 0, 0], ["Al", "2c", 0, 0.5, 0.25], ["I", "8g", 0.224, 0.2759, 0.373]]}}, "values": {"formation_energy_eV_per_atom": -0.975, "energy_above_hull_meV_per_atom": 6, "cohesive_energy_eV_per_atom": 2.84, "band_gap_eV": 4.02, "gap_is_direct": false, "least_direct_gap_eV": 4.15, "density_g_per_cm3": 3.91, "volume_Å3_per_atom": 38.31, "magnetic_order": "none", "formation_energy_with_spin_orbit_eV_per_atom": -0.958, "band_gap_with_spin_orbit_eV": 3.78, "least_direct_gap_with_spin_orbit_eV": 3.89, "dimensions_of_bonding": 3, "is_polar": false, "nearest_neighbours_Å": {"Al–I": 2.55, "Li–I": 2.75}, "neighbours": {"Li": "4 I at 2.75 Å [LiI₄ tetrahedron, angles 107 to 116°]", "Al": "4 I at 2.55 Å [AlI₄ tetrahedron]", "I": "1 Al at 2.55 Å and 1 Li at 2.75 Å"}, "lowest_mixture_of_other_formulas": [{"formula": "AlI3", "space_group": "P2_1/c", "share_of_atoms": 0.667, "formation_energy_eV_per_atom": -0.735, "structure_is_from": "the Materials Project"}, {"formula": "LiI", "space_group": "Fm-3m", "share_of_atoms": 0.333, "formation_energy_eV_per_atom": -1.365, "structure_is_from": "the Materials Project"}], "energy_above_that_mixture_meV_per_atom": -30}, "notes_on_the_results": {"notes": ["Through its 4 I, Li shares corners with 4 Al. Through its 4 I, Al shares corners with 4 Li.", "The crystal lies 6 meV per atom above another structure of this formula, one built by analogy with a form of LiGaI₄, in space group P2_1/c. That structure has a formation energy of −0.981 eV per atom and 36.2 Å³ per atom, and is listed with 24 atoms in its primitive cell. On its own mesh of k-points, that structure's gap is 4.0 eV in r²SCAN+rVV10.", "No moments survive from a start with parallel spins.", "The band gap is indirect, from the zone-boundary point k = (0.5, 0.5, 0) to the zone-boundary point k = (0, 0, 1). The least direct gap lies at the zone-boundary point k = (0.5, 0.5, 0). Here k is in the reciprocal axes of the conventional cell."], "on_the_method": {"known_error": "On compounds with a large volume per atom in our tests, it missed measured formation enthalpies by 0.06 eV per atom and volumes by 1.7% on average. Its competing phases and elements may have used any of our builds. Put on one zero, their energies agreed within 0.13 meV per atom in nine of ten, but about one magnetic run in fifty ended in another state."}}, "run_times": {"relaxation_and_ground_state": ["Our DFT code, r²SCAN+rVV10 single point, 2 runs (6 atoms): 9 s (32 k-points) and 12 s (36 k-points, spin-polarised) on 4 vCPUs (Intel Xeon).", "Our DFT code, r²SCAN+rVV10 relaxation (6 atoms, 36 k-points, 7 steps): 11 s on 4 vCPUs (AMD EPYC).", "Our DFT code, r²SCAN+rVV10 relaxation (6 atoms, 200 k-points, 2 steps): 10 s on 16 vCPUs (Intel Xeon).", "Our DFT code, r²SCAN+rVV10 single point with band energies, 2 runs (6 atoms, 36 k-points): 7 s (bands at 27 k-points) and 11 s (bands at 63 k-points) on 4 vCPUs (AMD EPYC).", "Our DFT code, r²SCAN+rVV10+SOC single point with band energies (6 atoms, 32 k-points, bands at 7 k-points): 10 s on 4 vCPUs (AMD EPYC).", "Our DFT code, r²SCAN+rVV10+SOC single point with band energies (6 atoms, 32 k-points, with a search for the band edges over many further k-points): 5 s on 16 vCPUs (AMD EPYC).", "Together these used 8.0 vCPU-minutes."]}}